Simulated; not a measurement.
{"formula": "LiTlSeO4", "space_group": "P6_3", "property": "spin–orbit splittings at the band edges", "method": {"name": "r²SCAN with spin–orbit coupling", "program": "dft", "known_error": "In our tests on 11 semiconductors with no atom heavier than tellurium, r²SCAN's split-off energies were typically 5% under the measured ones (in Carrier and Wei, arXiv:cond-mat/0403409), while its gaps are usually too narrow, and its spin splittings have had only one test against measurement (Sakano et al., arXiv:1205.3005)."}, "notes": ["The bands, and so the gap, were made self-consistent with spin–orbit coupling, with no atom moved.", "The remaining notes are on the crystal's structure and ground state.", "The gap in r²SCAN is typically 20 to 30% too narrow, by our tests.", "With spin–orbit coupling a gap in r²SCAN is usually too narrow, so it needn't be nearer the real one than the gap without."], "structure": {"cell": {"a": 5.365, "c": 9.21}, "sites": [["Li", "2b", "1/3", "2/3", 0], ["Tl", "2a", 0, 0, 0.1692], ["Se", "2b", "1/3", "2/3", 0.3888], ["O", "2b", "1/3", "2/3", 0.2104], ["O", "6c", 0.0365, 0.653, 0.4466]], "relaxed_in": "r²SCAN", "starting_structure": "a calculated one from the Open Quantum Materials Database"}, "values": {"r²SCAN_gap_without_the_coupling_eV": 4.56, "r²SCAN_gap_with_the_coupling_eV": 4.39, "valence_top_at": "K", "conduction_bottom_at": "M", "valence_spin_splitting_meV": 0, "conduction_spin_splitting_meV": 0, "conduction_spin_splitting_coefficient_α_eV_Å": 0.11}, "ground_state": {"method": "r²SCAN", "program": "dft", "energy_above_hull_meV_per_atom": 3, "magnetic_order": "none"}, "notes_on_the_results": {"notes": ["Without the coupling, neither edge is a threefold level that lies clear of the other bands, so no split-off energy is given.", "Spins at the valence edge: the band's two branches lie within 1 meV of each other. The edge is a valley away from the k-points at which time reversal makes them meet, so it has no linear coefficient.", "Spins at the conduction edge: the band's two branches lie within 1 meV of each other. Near M they part by 2αk, with a linear coefficient α of 0.11 eV Å roughly along [1 0 0] and next to nothing across it. The spins keep mostly to one axis, roughly along [1 3 0]. Their component along it makes up 91% of their squared length, with each direction of k weighted by its splitting squared. The points that are equivalent to it, or nearly, have other axes, and over them all the share is 49%. Rashba's pattern makes up 69% of the spins' squared length, with the same weights."]}, "run_times": {"this_property": ["r²SCAN+SOC single point with band energies (14 atoms, 75 k-points, with a search for the band edges over many further k-points): 26 s on 16 vCPUs (Intel Xeon)."]}}